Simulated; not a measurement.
{"formula": "IOF3", "space_group": "P2_12_12_1", "property": "phonon spectrum", "method": {"name": "harmonic phonons by finite displacements in r²SCAN+rVV10", "program": "The DFT code for the forces and phonopy 4.13 for the dynamical matrices, with our own scripts for the force constants, their interpolation and the sums", "known_error": "In our tests of r²SCAN on insulators without moments, the highest optical frequency at Γ, without any longitudinal shift, was typically 1.3% from the measured one (91 crystals) and the entropy at 298 K 1.2% (62), with nine in ten within about 6 and 4%, but one soft polar mode was 30% too low. Those tests had phonopy's usual interpolation, and not this one, which hasn't been tested against measurement. It's least sure for the softest sound waves, which it can make too stiff or too soft, and so for the displacements, above all in layers, chains or molecules."}, "notes": ["The force constants are from frozen waves at 8 distinct wavevectors, on a superlattice that is at least 9 Å across. 2 further waves were calculated apart, and the interpolation doesn't use them.", "The LO–TO splitting is from Born charges and ε∞ found by perturbation theory with r²SCAN.", "The optical frequencies at Γ are without the shift of the longitudinal modes.", "The sums over the modes are given whether or not the crystal survives to each temperature, and leave out anharmonicity and thermal expansion.", "An instability between the calculated wavevectors could be missed, as could a weak one to a uniform strain.", "The Debye temperature is that of a Debye spectrum with the same mean frequency, and can lie far from the usual one, which rests on the sound waves.", "Wavevectors q are in the reciprocal axes of the conventional cell.", "The values leave out spin–orbit coupling.", "The remaining notes are on the crystal's structure and ground state.", "The gap of a halide in r²SCAN+rVV10 is typically 25 to 35% too narrow, by our tests.", "With spin–orbit coupling a gap in r²SCAN+rVV10 is usually too narrow, so it needn't be nearer the real one than the gap without."], "caution": "Some of these results are doubtful; see the notes after them.", "structure": {"cell": {"a": 4.954, "b": 5.37, "c": 11.132}, "sites": [["I", "4a", 0.1563, 0.0667, 0.0903], ["O", "4a", 0.1854, 0.6578, 0.5315], ["F", "4a", 0.0335, 0.2813, 0.2197], ["F", "4a", 0.038, 0.0081, 0.6839], ["F", "4a", 0.1787, 0.1222, 0.4611]], "relaxed_in": "r²SCAN+rVV10", "starting_structure": "a calculated one from the Materials Project"}, "values": {"has_imaginary_modes": false, "highest_frequency_cm-1": 848, "optical_frequencies_at_gamma_cm-1": [34, 55, 60, 61, 64, 81, 87, 91, 93, 100, 101, 105, 121, 124, 125, 136, 136, 138, 164, 166, 172, 175, 184, 185, 204, 235, 238, 239, 243, 248, 255, 264, 270, 285, 288, 349, 353, 370, 373, 435, 435, 481, 510, 510, 522, 525, 526, 534, 549, 574, 601, 609, 622, 712, 713, 805, 824], "highest_longitudinal_frequency_at_gamma_cm-1": 848, "frequencies_at_zone_boundary_cm-1": {"q = (0, 0, 1/2)": [22, 22, 34, 34, 42, 42, 68, 68, 78, 78, 99, 99, 100, 100, 110, 110, 131, 131, 136, 136, 148, 148, 167, 167, 182, 182, 204, 204, 236, 236, 242, 242, 251, 251, 270, 270, 286, 286, 352, 352, 372, 372, 435, 435, 510, 510, 523, 523, 529, 529, 552, 552, 604, 604, 629, 629, 713, 713, 824, 824], "q = (1/2, 0, 1/2)": [30, 30, 56, 56, 63, 63, 76, 76, 92, 92, 95, 95, 100, 100, 106, 106, 116, 116, 121, 121, 165, 165, 174, 174, 186, 186, 203, 203, 233, 233, 238, 238, 251, 251, 255, 255, 332, 332, 339, 339, 412, 412, 414, 414, 496, 496, 513, 513, 533, 533, 534, 534, 582, 582, 609, 609, 779, 779, 792, 792], "q = (1/2, 0, 0)": [41, 41, 51, 51, 59, 59, 78, 78, 92, 92, 96, 96, 97, 97, 108, 108, 113, 113, 126, 126, 167, 167, 170, 170, 193, 193, 198, 198, 234, 234, 237, 237, 251, 251, 255, 255, 331, 331, 340, 340, 412, 412, 414, 414, 494, 494, 515, 515, 531, 531, 536, 536, 582, 582, 609, 609, 778, 778, 793, 793], "q = (0, 1/2, 0)": [43, 43, 49, 49, 62, 62, 70, 70, 83, 83, 96, 96, 98, 98, 113, 113, 121, 121, 130, 130, 150, 150, 162, 162, 191, 191, 196, 196, 239, 239, 244, 244, 249, 249, 269, 269, 294, 294, 351, 351, 371, 371, 436, 436, 485, 485, 507, 507, 533, 533, 571, 571, 590, 590, 601, 601, 713, 713, 831, 831], "q = (0, 1/2, 1/2)": [44, 44, 47, 47, 61, 61, 75, 75, 84, 84, 94, 94, 97, 97, 112, 112, 121, 121, 130, 130, 150, 150, 163, 163, 193, 193, 194, 194, 240, 240, 243, 243, 249, 249, 269, 269, 294, 294, 351, 351, 371, 371, 436, 436, 485, 485, 508, 508, 539, 539, 559, 559, 594, 594, 601, 601, 713, 713, 831, 831], "q = (1/2, 1/2, 0)": [44, 44, 51, 51, 65, 65, 71, 71, 91, 91, 91, 91, 108, 108, 115, 115, 126, 126, 126, 126, 168, 168, 174, 174, 187, 187, 187, 187, 238, 238, 240, 240, 249, 249, 254, 254, 335, 335, 335, 335, 412, 412, 413, 413, 502, 502, 502, 502, 529, 529, 541, 541, 591, 591, 593, 593, 782, 782, 785, 785], "q = (1/2, 1/2, 1/2)": [51, 51, 51, 51, 63, 63, 63, 63, 92, 92, 92, 92, 112, 112, 112, 112, 125, 125, 125, 125, 172, 172, 172, 172, 187, 187, 187, 187, 239, 239, 239, 239, 252, 252, 252, 252, 335, 335, 335, 335, 412, 412, 412, 412, 502, 502, 502, 502, 535, 535, 535, 535, 592, 592, 592, 592, 784, 784, 784, 784]}, "dispersion_cm-1": {"(ζ, 0, 0)": {"ζ = 0": [0, 0, 0, 34, 55, 60, 64, 64, 81, 87, 91, 95, 100, 101, 108, 121, 124, 125, 136, 136, 138, 164, 171, 172, 175, 184, 204, 208, 235, 238, 239, 243, 248, 255, 264, 283, 285, 317, 349, 353, 370, 389, 435, 435, 481, 510, 511, 522, 526, 527, 534, 574, 575, 601, 622, 637, 712, 777, 805, 824], "ζ = 1/4": [26, 32, 38, 49, 55, 64, 68, 72, 78, 90, 94, 95, 99, 102, 108, 115, 116, 118, 126, 135, 154, 166, 169, 173, 183, 188, 202, 205, 236, 237, 237, 239, 249, 255, 256, 262, 312, 326, 344, 350, 386, 397, 429, 429, 484, 509, 511, 518, 528, 529, 540, 546, 574, 596, 611, 626, 745, 781, 798, 812], "ζ = 1/2": [41, 41, 51, 51, 59, 59, 78, 78, 92, 92, 96, 96, 97, 97, 108, 108, 113, 113, 126, 126, 167, 167, 170, 170, 193, 193, 198, 198, 234, 234, 237, 237, 251, 251, 255, 255, 331, 331, 340, 340, 412, 412, 414, 414, 494, 494, 515, 515, 531, 531, 536, 536, 582, 582, 609, 609, 778, 778, 793, 793]}, "(0, ζ, 0)": {"ζ = 0": [0, 0, 0, 34, 55, 60, 61, 65, 81, 87, 91, 93, 100, 101, 105, 121, 124, 125, 136, 136, 138, 165, 166, 172, 175, 185, 195, 204, 235, 238, 243, 245, 255, 256, 264, 270, 285, 288, 349, 353, 370, 373, 435, 435, 481, 510, 511, 522, 525, 526, 549, 574, 601, 607, 609, 628, 712, 713, 805, 848], "ζ = 1/4*": [28, 34, 39, 43, 51, 58, 66, 75, 80, 84, 93, 96, 98, 102, 109, 119, 122, 127, 131, 134, 138, 159, 162, 170, 182, 190, 194, 201, 237, 238, 244, 246, 250, 252, 267, 270, 290, 290, 349, 352, 370, 372, 435, 435, 484, 497, 511, 512, 525, 534, 551, 579, 598, 603, 603, 610, 712, 713, 816, 842], "ζ = 1/2": [43, 43, 49, 49, 62, 62, 70, 70, 83, 83, 96, 96, 98, 98, 113, 113, 121, 121, 130, 130, 150, 150, 162, 162, 191, 191, 196, 196, 239, 239, 244, 244, 249, 249, 269, 269, 294, 294, 351, 351, 371, 371, 436, 436, 485, 485, 507, 507, 533, 533, 571, 571, 590, 590, 601, 601, 713, 713, 831, 831]}, "(0, 0, ζ)": {"ζ = 0": [0, 0, 0, 34, 60, 61, 61, 64, 81, 88, 91, 93, 100, 101, 105, 121, 125, 130, 136, 136, 138, 164, 166, 172, 177, 184, 185, 215, 235, 238, 239, 244, 248, 259, 264, 270, 285, 288, 350, 353, 370, 373, 435, 436, 510, 511, 522, 524, 525, 534, 549, 554, 601, 609, 622, 634, 712, 713, 824, 825], "ζ = 1/4*": [12, 18, 20, 32, 49, 56, 64, 69, 75, 86, 94, 97, 100, 101, 106, 116, 128, 133, 134, 137, 139, 159, 165, 170, 179, 185, 192, 212, 235, 237, 241, 243, 249, 255, 267, 270, 285, 287, 351, 353, 371, 373, 435, 435, 510, 510, 522, 524, 526, 532, 550, 553, 602, 607, 625, 632, 712, 713, 824, 825], "ζ = 1/2": [22, 22, 34, 34, 42, 42, 68, 68, 78, 78, 99, 99, 100, 100, 110, 110, 131, 131, 136, 136, 148, 148, 167, 167, 182, 182, 204, 204, 236, 236, 242, 242, 251, 251, 270, 270, 286, 286, 352, 352, 372, 372, 435, 435, 510, 510, 523, 523, 529, 529, 552, 552, 604, 604, 629, 629, 713, 713, 824, 824]}}, "density_of_states": {"bin_width_cm-1": 50, "percent_of_modes": [5, 16, 12, 12, 9, 6, 5, 3, 4, 2, 10, 5, 3, 0, 2, 2, 2]}, "mean_frequency_cm-1": 296, "mean_frequency_by_element_cm-1": {"I": 208, "O": 434, "F": 279}, "debye_temperature_of_the_mean_frequency_K": 568, "widest_gap_cm-1": 75, "branch_groups": [{"branches": 28, "range_cm-1": [0, 215], "kinetic_energy_percent": {"F": 63, "I": 28}}, {"branches": 12, "range_cm-1": [233, 353], "kinetic_energy_percent": {"F": 61, "O": 22, "I": 17}}, {"branches": 4, "range_cm-1": [370, 436], "kinetic_energy_percent": {"O": 79, "F": 17}}, {"branches": 12, "range_cm-1": [481, 637], "kinetic_energy_percent": {"F": 84, "I": 13}}, {"branches": 4, "range_cm-1": [712, 848], "kinetic_energy_percent": {"O": 84}}], "zero_point_energy_meV_per_atom": 55.0, "vibrational_free_energy_meV_per_atom": {"50 K": 54, "100 K": 51, "200 K": 36, "298 K": 13, "600 K": -97, "1000 K": -299}, "vibrational_entropy_J_per_K_mol_atoms": {"50 K": 3.5, "100 K": 9.3, "200 K": 19.1, "298 K": 26.6, "600 K": 42.1, "1000 K": 54.4}, "isochoric_heat_capacity_J_per_K_mol_atoms": {"50 K": 5.8, "100 K": 11.1, "200 K": 17.2, "298 K": 20.3, "600 K": 23.5, "1000 K": 24.4}, "isochoric_specific_heat_at_298_K_J_per_g_K": 0.507, "mean_on_site_force_constant_N_per_m": {"I": 608, "O": 235, "F": 128}, "rms_displacement_along_one_axis_at_298_K_Å": {"I": 0.112, "O": 0.138, "F": 0.164}, "rms_displacement_along_one_axis_at_0_K_Å": {"I": 0.038, "O": 0.066, "F": 0.075}, "rms_displacement_by_axis_at_298_K_Å": {"I": {"a": 0.11, "b": 0.108, "c": 0.116}, "O": {"a": 0.124, "b": 0.119, "c": 0.167}, "F": {"a": 0.169, "b": 0.161, "c": 0.163}}}, "ground_state": {"method": "r²SCAN+rVV10", "program": "dft", "energy_above_hull_meV_per_atom": 6, "magnetic_order": "none"}, "notes_on_the_results": {"notes": ["For the interpolation, each force constant, apart from the dipoles' part, which is summed by Ewald's method, is shared among its pair's periodic images, with weights that fall as the seventh power of their distance, and the shares are then adjusted to meet Born and Huang's conditions of rotational invariance and zero stress. That leaves the modes at the superlattice's own wavevectors as they were calculated.", "Calculated apart, the lowest mode is 26 cm⁻¹ at q = (1/4, 0, 0), where the interpolation gives 24, and 15 cm⁻¹ at q = (0, 1/8, 0), where the interpolation gives 15.", "The zone's boundary is listed only where a wave doubles the cell. The softest mode there has 63% of its kinetic energy on I and 28% on F, and moves the atoms mostly along a.", "The displacements are rough, since they rest on long waves that slide layers, chains or molecules past one another.", "The dispersion's lines are in the reciprocal axes of the conventional cell, and run from Γ up to the wave that doubles the primitive cell. A point with * is interpolated, which is least sure for the lowest branches, and can make a real mode imaginary, or an imaginary one real. At ζ = 0 the longitudinal modes have their shift for that direction. On a superlattice under 10 Å across, a low mode with * can be off by half or more, as one was in our test of HfVGe.", "The remaining notes are on the crystal's structure and ground state.", "Learned potentials relaxed some other structures of this formula and put them higher, and DFT didn't calculate them, so one may still be lower."]}, "run_times": {"this_property": ["r²SCAN+rVV10 single point, 3 runs (20 atoms): from 20 s (32 k-points) to 38 s (64 k-points) on 4 vCPUs (AMD EPYC), summing to 92 s.", "r²SCAN+rVV10 single point, 166 runs: from 8 s (20 atoms, 64 k-points) to 2.0 min (160 atoms, 8 k-points) on 16 vCPUs (AMD EPYC), summing to 75 min.", "r²SCAN DFPT permittivity and Born charges with their ground state (20 atoms, 32 k-points, further k-points of its own for the field's response): 19 s on 16 vCPUs (AMD EPYC).", "phonopy, phonon spectrum and thermal properties from given force constants (20 atoms): 5 s on 4 vCPUs (AMD EPYC).", "phonopy, phonon spectrum and thermal properties from given force constants (20 atoms): 31 s on 1 vCPU (Intel Xeon).", "phonopy, phonon density of states from given force constants (20 atoms): 7 s on 1 vCPU (Intel Xeon).", "phonopy, phonon dispersion from given force constants (20 atoms): 1 s on 1 vCPU (Intel Xeon).", "Together these used 20 vCPU-hours."]}}